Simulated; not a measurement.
{"formula": "Ra2VS4", "space_group": "P2_1/m", "property": "relaxed structure and formation energy", "method": {"name": "r²SCAN+rVV10", "program": "dft", "known_error": "On compounds with a large volume per atom in our tests, it missed measured formation enthalpies by 0.06 eV per atom and volumes by 1.7% on average."}, "notes": ["DFT took every step of the relaxation. No distortion of lower symmetry was looked for, except any that an order of spins or orbitals brings, so the crystal may be unstable against one.", "The values with spin–orbit coupling rest on a further run, with no atom moved and the spins started along c. All the others leave it out.", "The hull is built from a list of measured and predicted phases of these elements, in the same method. Most of those were relaxed by a learned potential and then loosely by DFT, which in a few left the potential's cell as it was.", "In our tests the cohesive energies of 22 transition metals missed by 0.4 eV per atom on average, and a compound carries its elements' errors in proportion.", "A label such as Ra1 counts that element's sites, in the structure's order.", "The formation energy is relative to bcc Ra, bcc V and orthorhombic S₈.", "Our list of phases has no other structure of this formula, so none was compared.", "Nearly all the compounds of Ra from which the hull is built are copies of like elements' compounds, so a missing competing phase is likelier than usual.", "Radium has no stable isotope, so this crystal is radioactive.", "Its gap is called direct or indirect in the zone of the magnetic cell, which is twice as large as the crystal's primitive cell and folds its bands.", "Without a U, the gap in r²SCAN+rVV10 of a compound with moments on an open d shell can be several times too narrow.", "r²SCAN+rVV10 can choose the wrong magnetic order, or give one to a crystal that really has none."], "structure": {"cell": {"a": 6.748, "b": 6.761, "c": 9.306, "beta": 109.95}, "sites": [["Ra", "2e", 0.1792, 0.25, 0.4099], ["Ra", "2e", 0.2963, 0.25, 0.9681], ["V", "2e", 0.6906, 0.25, 0.7786], ["S", "2e", 0.8464, 0.25, 0.033], ["S", "2e", 0.9138, 0.25, 0.6509], ["S", "4f", 0.524, 0.0027, 0.285]], "relaxed_in": "r²SCAN+rVV10", "before_relaxation": {"source": "a guess, made by putting other elements into another crystal's structure, with its cell estimated from like compounds, by learned potentials and a fit to DFT's volumes", "space_group": "P2_1/m", "cell": {"a": 7.015, "b": 6.913, "c": 9.375, "beta": 109.23}, "sites": [["Ra", "2e", 0.208, 0.25, 0.425], ["Ra", "2e", 0.2875, 0.25, 0.9578], ["V", "2e", 0.7109, 0.25, 0.7903], ["S", "2e", 0.8647, 0.25, 0.0476], ["S", "2e", 0.9162, 0.25, 0.6444], ["S", "4f", 0.4995, 0.0028, 0.2719]]}}, "values": {"formation_energy_eV_per_atom": -1.846, "energy_above_hull_meV_per_atom": 0, "cohesive_energy_eV_per_atom": 4.79, "band_gap_eV": 0.36, "gap_is_direct": false, "least_direct_gap_eV": 0.38, "density_g_per_cm3": 5.25, "volume_Å3_per_atom": 28.51, "magnetic_order": "antiferromagnetic", "kind_of_order_is_decided_in_this_method": true, "net_moment_μB_per_formula_unit": 0.0, "formation_energy_with_spin_orbit_eV_per_atom": -1.844, "band_gap_with_spin_orbit_eV": 0.36, "dimensions_of_bonding": 3, "is_polar": false, "nearest_neighbours_Å": {"V–S": 2.19, "Ra–S": 3.19}, "neighbours": {"Ra1": "8 S at 3.31 to 3.46 Å", "Ra2": "9 S at 3.19 to 3.55 Å", "V": "4 S (2 at 2.19, 1 at 2.21 and 1 at 2.24 Å) [VS₄ tetrahedron, angles 103 to 114°]", "S1": "1 V at 2.24 Å and 5 Ra at 3.29 to 3.55 Å", "S2": "1 V at 2.21 Å and 4 Ra (1 at 3.19, 1 at 3.31 and 2 at 3.45 Å)", "S3": "1 V at 2.19 Å and 4 Ra at 3.28 to 3.45 Å"}, "shortest_distances_of_other_pairs_Å": {"Ra–V": 3.66}, "lowest_mixture_of_other_formulas": [{"formula": "RaVS3", "space_group": "Cmc2_1", "share_of_atoms": 0.714, "formation_energy_eV_per_atom": -1.666, "structure_is_by_analogy": true}, {"formula": "RaS", "space_group": "Fm-3m", "share_of_atoms": 0.286, "formation_energy_eV_per_atom": -2.289, "structure_is_by_analogy": true}], "energy_above_that_mixture_meV_per_atom": -2}, "notes_on_the_results": {"notes": ["Through its 8 S, Ra1 shares faces with 2 Ra, edges with 6 Ra and 3 V, and corners with 7 Ra and 2 V. Through its 9 S, Ra2 shares faces with 4 Ra and 1 V, edges with 4 Ra and 3 V, and corners with 9 Ra. Through its 4 S, V shares a face with 1 Ra, edges with 6 Ra, and corners with 2 Ra.", "The relaxed crystal is itself among the listed phases, one built by analogy with a form of Ba₂VS₄."]}, "run_times": {"relaxation_and_ground_state": ["r²SCAN+rVV10 single point (14 atoms, 24 k-points, spin-polarised): 2.5 min on 4 vCPUs (Intel Xeon).", "r²SCAN+rVV10 single point, 18 runs: from 15 s (14 atoms, 120 k-points, light settings) to 6.3 min (28 atoms, 120 k-points, spin-polarised) on 16 vCPUs (Intel Xeon), summing to 34 min.", "r²SCAN+rVV10 single point, 4 runs (28 atoms, spin-polarised): from 3.9 min (48 k-points) to 13 min (120 k-points) on 32 vCPUs (Intel Xeon), summing to 26 min.", "r²SCAN+rVV10 relaxation, 4 runs (spin-polarised): from 2.5 min (28 atoms, 60 k-points, 2 steps) to 7.1 min (14 atoms, 216 k-points, 7 steps) on 16 vCPUs (Intel Xeon), summing to 18 min.", "r²SCAN+rVV10 relaxation, 2 runs (28 atoms, spin-polarised, 2 steps): 5.0 min (36 k-points) and 5.4 min (60 k-points) on 32 vCPUs (Intel Xeon).", "r²SCAN+rVV10 single point with band energies, 3 runs (28 atoms, spin-polarised): from 2.1 min (18 k-points, bands at 15 k-points) to 6.4 min (120 k-points, bands at 38 k-points) on 16 vCPUs (Intel Xeon), summing to 15 min.", "r²SCAN+rVV10+SOC single point with band energies, with its SCF unconverged, 2 runs (28 atoms, 18 k-points, bands at 15 k-points): 1.8 to 3.6 h each on 16 vCPUs (Intel Xeon).", "r²SCAN+rVV10+SOC single point with band energies (28 atoms, 18 k-points, bands at 15 k-points): 30 min on 32 vCPUs (Intel Xeon).", "Together these used 138 vCPU-hours."]}}